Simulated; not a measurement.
{"formula": "TlCdMoF6", "space_group": "P-31c", "property": "band gap", "method": {"name": "HSE06, without phonons or spin–orbit coupling", "program": "dft", "known_error": "In our one test on a magnet of a 4d or 5d metal HSE06's gap was about 2 eV wider than the measured one, and in 44 magnetic insulators of 3d metals it missed by 0.7 eV on average."}, "notes": ["The least direct gap is taken within one spin.", "Spin–orbit coupling, which is left out, may narrow this gap.", "In our tests on 202 insulators with thallium, it took 0.15 eV off the gap in the median, and up to 1.0.", "HSE06's band edges were sought on its k-mesh, at points where the ground state's bands lie at or near their edges, and where its own levels pointed to a narrower gap. So a place that symmetry doesn't fix is usually taken from those bands, and is only rough.", "Excitations within a partly filled d shell can absorb light far below this gap.", "An atomic sphere holds only a third to three quarters of a 4d or 5d ion's spin.", "Coordinates of k are in the reciprocal axes of the conventional cell.", "The remaining notes are on the crystal's structure and ground state.", "The gap in r²SCAN+U may be too narrow, but a U on Mo or W can also open a gap in a crystal that is really a metal.", "r²SCAN+U can choose the wrong magnetic order, or give one to a crystal that really has none."], "caution": "The crystal's structure or ground state is in some doubt; see the notes after the results.", "values": {"band_gap_eV": 3.4, "gap_type": "between opposite spins", "valence_top_at": "near k = (0.66, −0.33, 0.36)", "conduction_bottom_at": "Γ", "least_direct_gap_eV": 3.54, "least_direct_gap_at": "Γ", "band_gap_with_spin_orbit_eV": null, "sizes_of_the_largest_moments_within_atomic_spheres_μB": {"Mo": 1.76}}, "structure": {"cell": {"a": 5.847, "c": 11.402}, "sites": [["Tl", "2b", 0, 0, 0], ["Cd", "2c", "1/3", "2/3", 0.25], ["Mo", "2d", "2/3", "1/3", 0.25], ["F", "12i", 0.0218, 0.3799, 0.6531]], "relaxed_in": "r²SCAN+U (U = 2.7 eV on Mo)", "starting_structure": "a calculated one from the Alexandria database"}, "ground_state": {"method": "r²SCAN+U", "program": "dft", "energy_above_hull_meV_per_atom": 41, "band_gap_eV": 3.26, "band_gap_with_spin_orbit_eV": 3.18, "magnetic_order": "ferromagnetic", "kind_of_order_is_decided_in_this_method": false}, "notes_on_the_results": {"notes": ["The valence top is in the majority spin, and the conduction bottom in the other.", "HSE06 with spin–orbit coupling isn't set up here for magnets. The change that the coupling makes in r²SCAN+U would leave a gap of 3.32 eV, but what it does to this partly filled shell there needn't hold in HSE06.", "The remaining notes are on the crystal's structure and ground state.", "The magnetic order is undecided, since the lowest states are too close to rank with confidence.", "The gap depends on the order: in r²SCAN+U and on the same k-points, another state, with opposed spins and no net moment, has a gap that is 0.11 eV wider."]}, "run_times": {"this_property": ["HSE06 single point with band energies (18 atoms, 32 k-points, bands at 2 k-points, spin-polarised): 95 s on 16 vCPUs (Intel Xeon).", "PBEsol+U single point (18 atoms, 12 k-points, spin-polarised): 5 s on 4 vCPUs (AMD EPYC).", "HSE06 single point (18 atoms, 32 k-points, spin-polarised): 35 s on 16 vCPUs (Intel Xeon).", "Together these used 35 vCPU-minutes."]}}